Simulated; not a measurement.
{"formula": "Y7Ni2S2", "space_group": "Imm2", "property": "Bader charges", "method": {"name": "r²SCAN, with Bader's analysis of the density", "program": "our DFT code", "known_error": "In our tests on over 100 crystals, our DFT code's and VASP's mean charges of an element differed by 0.01 e in the median, and by about 0.3 e at most, in perchlorates, where our DFT code's match a calculation with all the electrons."}, "notes": ["Sites are numbered by element in the order of the structure's list, and are given only where an element's atoms differ by 0.05 e or more.", "A Bader charge is not an oxidation state: in a salt it's usually smaller, and in an alloy it also counts how the atoms share the space.", "Our own script averages the atoms' charges, and gives any maximum of the density on a bond between two like atoms of a non-metal or metalloid to those atoms.", "Electrons between the atoms, as in an electride, count as an atom's unless the density has a maximum there."], "caution": "The crystal's structure or ground state is in some doubt; see the notes after the results.", "structure": {"cell": {"a": 3.743, "b": 14.96, "c": 9.345}, "sites": [["Y", "2a", 0, 0, 0], ["Y", "4d", 0, 0.1193, 0.3878], ["Y", "4d", 0, 0.3115, 0.5915], ["Y", "4d", 0, 0.3689, 0.2383], ["Ni", "4d", 0, 0.241, 0.8918], ["S", "2a", 0, 0, 0.6299], ["S", "2b", 0, 0.5, 0.7386]], "relaxed_in": "r²SCAN", "starting_structure": "a calculated one from the Open Quantum Materials Database"}, "values": {"mean_charges_e": {"Y": 1.22, "Ni": -2.6, "S": -1.66}, "charges_of_unlike_sites_e": {"Y1": 0.66, "Y2": 1.44, "Y3": 1.09, "Y4": 1.4}, "mean_basin_volumes_Å3": {"Y": 20.0, "Ni": 32.2, "S": 28.5}}, "ground_state": {"method": "r²SCAN", "program": "our DFT code", "energy_above_hull_meV_per_atom": 65, "magnetic_order": "ferromagnetic", "kind_of_order_is_decided_in_this_method": false}, "notes_on_the_results": {"notes": ["The remaining notes are on the crystal's structure and ground state.", "The magnetic order is undecided, since the lowest states are too close to rank with confidence. DFT often gives a metal weak moments that the real one lacks, so this one's may not be real."]}, "run_times": {"this_property": ["Our DFT code, r²SCAN single point with Bader charges, 2 runs (11 atoms, 432 k-points, spin-polarised): 81 s to 3.0 min each on 16 vCPUs (AMD EPYC)."]}}